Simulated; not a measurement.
{"formula": "Cs2OsCl5F", "space_group": "I4mm", "property": "band gap", "method": {"name": "HSE06, without phonons or spin–orbit coupling", "program": "dft", "known_error": "In our one test on a magnet of a 4d or 5d metal HSE06's gap was about 2 eV wider than the measured one, and in 44 magnetic insulators of 3d metals it missed by 0.7 eV on average."}, "notes": ["Whether the gap is direct is judged in the zone of the magnetic cell, which is twice as large as the crystal's primitive cell and folds its bands.", "Spin–orbit coupling, which is left out, may change this gap.", "The remaining notes are on the crystal's structure and ground state.", "The magnetic orders were compared without spin–orbit coupling, which is strong on Os, and can change which is lowest.", "r²SCAN+rVV10 can choose the wrong magnetic order, or give one to a crystal that really has none."], "caution": "The crystal's structure or ground state is in some doubt; see the notes after the results.", "structure": {"cell": {"a": 7.171, "c": 9.9}, "sites": [["Cs", "4b", 0, 0.5, 0], ["Os", "2a", 0, 0, 0.2459], ["Cl", "2a", 0, 0, 0.0132], ["Cl", "8c", 0.2325, 0.2325, 0.2509], ["F", "2a", 0, 0, 0.4396]], "relaxed_in": "r²SCAN+rVV10", "starting_structure": "a calculated one from the Alexandria database"}, "values": {"band_gap_eV": 1.85, "gap_type": "indirect, but nearly direct", "least_direct_gap_eV": 1.86, "band_gap_with_spin_orbit_eV": null}, "ground_state": {"method": "r²SCAN+rVV10", "program": "dft", "energy_above_hull_meV_per_atom": 5, "band_gap_eV": 0.62, "band_gap_with_spin_orbit_eV": 0.37, "magnetic_order": "antiferromagnetic"}, "notes_on_the_results": {"notes": ["HSE06 with spin–orbit coupling isn't set up here for magnets. The change that the coupling makes in r²SCAN+rVV10 would leave a gap of 1.60 eV, but what it does to this partly filled shell there needn't hold in HSE06.", "The remaining notes are on the crystal's structure and ground state.", "By the formula's charges, its Os has four 5d electrons, and in an octahedron spin–orbit coupling usually leaves such an ion with no moment (J = 0). So the real crystal may well have no moments on Os, and no order of them. In our tests K₂OsBr₆ and Ba₂YIrO₆ kept their moments even with the coupling, though both are really non-magnetic (Warzanowski et al., doi:10.1103/PhysRevB.108.125120, 2023; and Hammerath et al., arXiv:1707.06027, 2017)."]}, "run_times": {"this_property": ["HSE06 single point with band energies (18 atoms, 3×3×3 k-mesh, bands at 6 k-points, spin-polarised): 1.9 min on 16 vCPUs (Intel Xeon)."]}}